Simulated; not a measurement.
{"formula": "Bi2Rh2O7", "space_group": "Fd-3m", "property": "Bader charges", "method": {"name": "r²SCAN, with Bader's analysis of the density", "program": "our DFT code", "known_error": "In our tests on over 100 crystals, our DFT code's and VASP's mean charges of an element differed by 0.01 e in the median, and by about 0.3 e at most, in perchlorates, where our DFT code's match a calculation with all the electrons."}, "notes": ["Sites are numbered by element in the order of the structure's list, and are given only where an element's atoms differ by 0.05 e or more.", "A Bader charge is not an oxidation state: in a salt it's usually smaller, and in an alloy it also counts how the atoms share the space.", "Our own script averages the atoms' charges, and gives any maximum of the density on a bond between two like atoms of a non-metal or metalloid to those atoms.", "Electrons between the atoms, as in an electride, count as an atom's unless the density has a maximum there.", "The values leave out spin–orbit coupling.", "The remaining notes are on the crystal's structure and ground state.", "Without a U, r²SCAN can turn an insulating oxide or halide with moments into a metal.", "r²SCAN can give a metal moments that are too large, or that the real one lacks, and can choose the wrong order."], "caution": "The crystal's structure or ground state is in some doubt; see the notes after the results.", "values": {"mean_charges_e": {"Bi": 2.03, "Rh": 1.61, "O": -1.04}, "charges_of_unlike_sites_e": {"O1": -1.27, "O2": -1.0}, "mean_basin_volumes_Å3": {"Bi": 16.1, "Rh": 11.4, "O": 11.5}}, "structure": {"origin_choice": 2, "cell": {"a": 10.274}, "sites": [["Bi", "16c", 0, 0, 0], ["Rh", "16d", 0.5, 0.5, 0.5], ["O", "8a", 0.125, 0.125, 0.125], ["O", "48f", 0.4187, 0.125, 0.125]], "relaxed_in": "r²SCAN", "starting_structure": "a calculated one from the Materials Project"}, "ground_state": {"method": "r²SCAN", "program": "our DFT code", "energy_above_hull_meV_per_atom": 0, "magnetic_order": "ferromagnetic", "kind_of_order_is_decided_in_this_method": false}, "notes_on_the_results": {"notes": ["The remaining notes are on the crystal's structure and ground state.", "The magnetic order is undecided, since the lowest states are too close to rank with confidence."]}, "run_times": {"this_property": ["Our DFT code, r²SCAN single point with Bader charges (22 atoms, 7×7×7 k-mesh, spin-polarised): 27 s on 16 vCPUs (AMD EPYC)."]}}